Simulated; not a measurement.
{"material": "amorphous La₀.₈Nb₀.₂O₁.₇ on GaN", "family": "amorphous insulators on GaN and silicon carbide", "design": {"channel": "GaN", "host": "La", "guest": "Nb", "share": 0.2, "nitrogen": 0}, "what": "one periodic stack of amorphous La₀.₈Nb₀.₂O₁.₇ and GaN(0001), with two interfaces", "formula": "Ga120La29Nb7H18N120O70", "method": "Quenched from the melt with the learned potential PET-MAD, and partly relaxed in r²SCAN with the channel's inner planes held. The barriers use this stack's line-up, HSE06 edges for the channel, and dielectric-dependent PBE0 edges for the vibrating glass. The channel is two mirrored halves, whose backs are capped with hydrogen and face each other across a gap.", "check_against_measurements": {"summary": "Barriers for holes were compared with 18 photoemission values from three groups, mostly of simple oxides on GaN. A change of insulator within one group's values was 0.63 eV off, against 1.03 eV for predicting no change, but among the metal oxides alone it was hardly better than predicting no change. Barriers for electrons failed the same check (1.6 eV off, no better than no change), and oxynitrides, the interface's own dipole and the other properties are unchecked.", "properties": {"barrier for holes": {"bar": "missed, with an error in a change of 0.63 eV, where 0.5 was allowed and predicting no change gives 1.03", "least_change_taken_as_resolved": "0.65 eV"}}, "failed": {"barrier for electrons": "an error in a change of 1.63 eV, against a bar of 0.50 and 1.60 for predicting no change"}}, "known_limit": "Against 12 measured cases on GaN and SiC, ten of this method's conduction edges were within about 0.8 eV, as often high as low. MgO's was about 3 eV too low, and that of an oxide of Al and Ti 1.5 eV too high. So a change in the barrier for electrons between insulators was no better than predicting none.", "caveats": ["By our own rule, a cell is partly crystallised if its cations' strongest Bragg peak is over half a perfect crystal's. Glassy ones have 0.15 to 0.4 of it, and some lie between.", "The hybrid's gaps of these glasses can miss those of real films by about 2 eV either way. Silica's is 9.9 eV against a measured 8.9 (Afanas'ev and Stesmans, 2000), and MgO's barriers on GaN are 2.3 eV for holes and 0.1 for electrons, against a measured 1.2 and 2.8 (Supardan and colleagues, 2019)."], "against_photoemission": "This very pair wasn't compared. In the check's La₂O₃ on GaN, the barrier for holes is 0.97 eV below one group's measured value. This design may miss by another amount.", "quench_ps": 13.8, "partly_crystallised": false, "strongest_bragg_peak_of_the_cations": 0.28, "barriers_ev": {"electrons": 2.107, "holes": 0.165}, "r2scan_gap_at_one_k_point_ev": 1.892, "largest_force_left_ev_angstrom": 0.974, "structure_from_learned_potential": {"lattice_angstrom": [[9.567, 5.524, 0.0], [-9.567, 5.524, 0.0], [0.0, 0.0, 47.367]], "sites_fractional": [["Ga", 0.9923, 0.4841, 0.5947], ["Ga", 0.1667, 0.8309, 0.592], ["Ga", 0.9949, 0.9967, 0.5955], ["Ga", 0.1662, 0.3256, 0.5925], ["Ga", 0.3284, 0.6594, 0.5965], ["Ga", 0.3433, 0.1681, 0.5935], ["Ga", 0.5079, 0.5007, 0.5929], ["Ga", 0.6669, 0.8289, 0.5955], ["Ga", 0.4969, 0.995, 0.5845], ["Ga", 0.6636, 0.3296, 0.5791], ["Ga", 0.8354, 0.6645, 0.594], ["Ga", 0.8253, 0.1584, 0.5915], ["N", 0.1609, 0.6571, 0.5809], ["N", 0.3321, 0.9977, 0.5777], ["N", 0.169, 0.1589, 0.5802], ["N", 0.3356, 0.4979, 0.5806], ["N", 0.4967, 0.8267, 0.5804], ["N", 0.498, 0.3326, 0.5763], ["N", 0.6713, 0.667, 0.5791], ["N", 0.8297, 0.9937, 0.5793], ["N", 0.6623, 0.1613, 0.5758], ["N", 0.8342, 0.4967, 0.5784], ["N", 0.9995, 0.8318, 0.5799], ["N", 0.9973, 0.3247, 0.5789], ["Ga", 0.1666, 0.6652, 0.5388], ["Ga", 0.3312, 0.0, 0.5364], ["Ga", 0.1659, 0.1648, 0.5385], ["Ga", 0.3334, 0.4999, 0.5386], ["Ga", 0.4998, 0.8291, 0.5376], ["Ga", 0.4955, 0.3334, 0.5355], ["Ga", 0.6677, 0.667, 0.5382], ["Ga", 0.8333, 0.998, 0.5382], ["Ga", 0.6677, 0.1642, 0.5344], ["Ga", 0.8383, 0.5047, 0.5364], ["Ga", 0.9997, 0.8341, 0.5384], ["Ga", 0.0003, 0.3329, 0.5378], ["N", 0.0, 0.5, 0.524], ["N", 0.1667, 0.8333, 0.524], ["N", 0.0, 0.0, 0.524], ["N", 0.1667, 0.3333, 0.524], ["N", 0.3333, 0.6667, 0.524], ["N", 0.3333, 0.1667, 0.524], ["N", 0.5, 0.5, 0.524], ["N", 0.6667, 0.8333, 0.524], ["N", 0.5, 0.0, 0.524], ["N", 0.6667, 0.3333, 0.524], ["N", 0.8333, 0.6667, 0.524], ["N", 0.8333, 0.1667, 0.524], ["Ga", 0.0, 0.5, 0.4827], ["Ga", 0.1667, 0.8333, 0.4827], ["Ga", 0.0, 0.0, 0.4827], ["Ga", 0.1667, 0.3333, 0.4827], ["Ga", 0.3333, 0.6667, 0.4827], ["Ga", 0.3333, 0.1667, 0.4827], ["Ga", 0.5, 0.5, 0.4827], ["Ga", 0.6667, 0.8333, 0.4827], ["Ga", 0.5, 0.0, 0.4827], ["Ga", 0.6667, 0.3333, 0.4827], ["Ga", 0.8333, 0.6667, 0.4827], ["Ga", 0.8333, 0.1667, 0.4827], ["N", 0.1667, 0.6667, 0.4692], ["N", 0.3333, 1.0, 0.4692], ["N", 0.1667, 0.1667, 0.4692], ["N", 0.3333, 0.5, 0.4692], ["N", 0.5, 0.8333, 0.4692], ["N", 0.5, 0.3333, 0.4692], ["N", 0.6667, 0.6667, 0.4692], ["N", 0.8333, 1.0, 0.4692], ["N", 0.6667, 0.1667, 0.4692], ["N", 0.8333, 0.5, 0.4692], ["N", 0.0, 0.8333, 0.4692], ["N", 1.0, 0.3333, 0.4692], ["Ga", 0.1667, 0.6667, 0.4279], ["Ga", 0.3333, 1.0, 0.4279], ["Ga", 0.1667, 0.1667, 0.4279], ["Ga", 0.3333, 0.5, 0.4279], ["Ga", 0.5, 0.8333, 0.4279], ["Ga", 0.5, 0.3333, 0.4279], ["Ga", 0.6667, 0.6667, 0.4279], ["Ga", 0.8333, 1.0, 0.4279], ["Ga", 0.6667, 0.1667, 0.4279], ["Ga", 0.8333, 0.5, 0.4279], ["Ga", 0.0, 0.8333, 0.4279], ["Ga", 1.0, 0.3333, 0.4279], ["N", 0.0, 0.5, 0.4143], ["N", 0.1667, 0.8333, 0.4143], ["N", 0.0, 0.0, 0.4143], ["N", 0.1667, 0.3333, 0.4143], ["N", 0.3333, 0.6667, 0.4143], ["N", 0.3333, 0.1667, 0.4143], ["N", 0.5, 0.5, 0.4143], ["N", 0.6667, 0.8333, 0.4143], ["N", 0.5, 0.0, 0.4143], ["N", 0.6667, 0.3333, 0.4143], ["N", 0.8333, 0.6667, 0.4143], ["N", 0.8333, 0.1667, 0.4143], ["Ga", 0.0, 0.5, 0.373], ["Ga", 0.1667, 0.8333, 0.373], ["Ga", 0.0, 0.0, 0.373], ["Ga", 0.1667, 0.3333, 0.373], ["Ga", 0.3333, 0.6667, 0.373], ["Ga", 0.3333, 0.1667, 0.373], ["Ga", 0.5, 0.5, 0.373], ["Ga", 0.6667, 0.8333, 0.373], ["Ga", 0.5, 0.0, 0.373], ["Ga", 0.6667, 0.3333, 0.373], ["Ga", 0.8333, 0.6667, 0.373], ["Ga", 0.8333, 0.1667, 0.373], ["N", 0.1667, 0.6667, 0.3595], ["N", 0.3333, 1.0, 0.3595], ["N", 0.1667, 0.1667, 0.3595], ["N", 0.3333, 0.5, 0.3595], ["N", 0.5, 0.8333, 0.3595], ["N", 0.5, 0.3333, 0.3595], ["N", 0.6667, 0.6667, 0.3595], ["N", 0.8333, 1.0, 0.3595], ["N", 0.6667, 0.1667, 0.3595], ["N", 0.8333, 0.5, 0.3595], ["N", 0.0, 0.8333, 0.3595], ["N", 1.0, 0.3333, 0.3595], ["H", 0.3333, 1.0, 0.338], ["H", 0.1667, 0.1667, 0.338], ["H", 0.3333, 0.5, 0.338], ["H", 0.5, 0.8333, 0.338], ["H", 0.6667, 0.6667, 0.338], ["H", 0.6667, 0.1667, 0.338], ["H", 0.8333, 0.5, 0.338], ["H", 0.0, 0.8333, 0.338], ["H", 1.0, 0.3333, 0.338], ["Ga", 0.9952, 0.4956, 0.0086], ["Ga", 0.1736, 0.8266, 0.9978], ["Ga", 0.0017, 0.0003, 0.0007], ["Ga", 0.1623, 0.3319, 0.0001], ["Ga", 0.3323, 0.6612, 0.011], ["Ga", 0.3334, 0.1632, 0.9979], ["Ga", 0.5059, 0.5034, 0.9972], ["Ga", 0.6672, 0.8329, 0.0004], ["Ga", 0.4989, 0.0002, 0.9986], ["Ga", 0.666, 0.3361, 0.9979], ["Ga", 0.8409, 0.6721, 0.9975], ["Ga", 0.8283, 0.1641, 0.9986], ["N", 0.1642, 0.6612, 0.0155], ["N", 0.3325, 0.9969, 0.0129], ["N", 0.1681, 0.1677, 0.0128], ["N", 0.335, 0.4952, 0.014], ["N", 0.4988, 0.8323, 0.0139], ["N", 0.4985, 0.3337, 0.0121], ["N", 0.6711, 0.6681, 0.0125], ["N", 0.8335, 0.0003, 0.0135], ["N", 0.6646, 0.1676, 0.0125], ["N", 0.8315, 0.5016, 0.0136], ["N", 0.0089, 0.8351, 0.0123], ["N", 0.9946, 0.3284, 0.0143], ["Ga", 0.1655, 0.6682, 0.0574], ["Ga", 0.3333, 0.0002, 0.0541], ["Ga", 0.1676, 0.166, 0.0544], ["Ga", 0.3343, 0.4959, 0.0559], ["Ga", 0.5033, 0.837, 0.056], ["Ga", 0.4994, 0.3329, 0.0537], ["Ga", 0.6672, 0.6664, 0.0541], ["Ga", 0.8339, 0.0005, 0.0548], ["Ga", 0.6666, 0.1675, 0.054], ["Ga", 0.8299, 0.5001, 0.0554], ["Ga", 0.0011, 0.8334, 0.054], ["Ga", 0.9991, 0.3302, 0.0559], ["N", 0.0, 0.5, 0.0683], ["N", 0.1667, 0.8333, 0.0683], ["N", 0.0, 0.0, 0.0683], ["N", 0.1667, 0.3333, 0.0683], ["N", 0.3333, 0.6667, 0.0683], ["N", 0.3333, 0.1667, 0.0683], ["N", 0.5, 0.5, 0.0683], ["N", 0.6667, 0.8333, 0.0683], ["N", 0.5, 0.0, 0.0683], ["N", 0.6667, 0.3333, 0.0683], ["N", 0.8333, 0.6667, 0.0683], ["N", 0.8333, 0.1667, 0.0683], ["Ga", 0.0, 0.5, 0.1097], ["Ga", 0.1667, 0.8333, 0.1097], ["Ga", 0.0, 0.0, 0.1097], ["Ga", 0.1667, 0.3333, 0.1097], ["Ga", 0.3333, 0.6667, 0.1097], ["Ga", 0.3333, 0.1667, 0.1097], ["Ga", 0.5, 0.5, 0.1097], ["Ga", 0.6667, 0.8333, 0.1097], ["Ga", 0.5, 0.0, 0.1097], ["Ga", 0.6667, 0.3333, 0.1097], ["Ga", 0.8333, 0.6667, 0.1097], ["Ga", 0.8333, 0.1667, 0.1097], ["N", 0.1667, 0.6667, 0.1232], ["N", 0.3333, 1.0, 0.1232], ["N", 0.1667, 0.1667, 0.1232], ["N", 0.3333, 0.5, 0.1232], ["N", 0.5, 0.8333, 0.1232], ["N", 0.5, 0.3333, 0.1232], ["N", 0.6667, 0.6667, 0.1232], ["N", 0.8333, 1.0, 0.1232], ["N", 0.6667, 0.1667, 0.1232], ["N", 0.8333, 0.5, 0.1232], ["N", 0.0, 0.8333, 0.1232], ["N", 1.0, 0.3333, 0.1232], ["Ga", 0.1667, 0.6667, 0.1645], ["Ga", 0.3333, 1.0, 0.1645], ["Ga", 0.1667, 0.1667, 0.1645], ["Ga", 0.3333, 0.5, 0.1645], ["Ga", 0.5, 0.8333, 0.1645], ["Ga", 0.5, 0.3333, 0.1645], ["Ga", 0.6667, 0.6667, 0.1645], ["Ga", 0.8333, 1.0, 0.1645], ["Ga", 0.6667, 0.1667, 0.1645], ["Ga", 0.8333, 0.5, 0.1645], ["Ga", 0.0, 0.8333, 0.1645], ["Ga", 1.0, 0.3333, 0.1645], ["N", 0.0, 0.5, 0.178], ["N", 0.1667, 0.8333, 0.178], ["N", 0.0, 0.0, 0.178], ["N", 0.1667, 0.3333, 0.178], ["N", 0.3333, 0.6667, 0.178], ["N", 0.3333, 0.1667, 0.178], ["N", 0.5, 0.5, 0.178], ["N", 0.6667, 0.8333, 0.178], ["N", 0.5, 0.0, 0.178], ["N", 0.6667, 0.3333, 0.178], ["N", 0.8333, 0.6667, 0.178], ["N", 0.8333, 0.1667, 0.178], ["Ga", 0.0, 0.5, 0.2193], ["Ga", 0.1667, 0.8333, 0.2193], ["Ga", 0.0, 0.0, 0.2193], ["Ga", 0.1667, 0.3333, 0.2193], ["Ga", 0.3333, 0.6667, 0.2193], ["Ga", 0.3333, 0.1667, 0.2193], ["Ga", 0.5, 0.5, 0.2193], ["Ga", 0.6667, 0.8333, 0.2193], ["Ga", 0.5, 0.0, 0.2193], ["Ga", 0.6667, 0.3333, 0.2193], ["Ga", 0.8333, 0.6667, 0.2193], ["Ga", 0.8333, 0.1667, 0.2193], ["N", 0.1667, 0.6667, 0.2328], ["N", 0.3333, 1.0, 0.2328], ["N", 0.1667, 0.1667, 0.2328], ["N", 0.3333, 0.5, 0.2328], ["N", 0.5, 0.8333, 0.2328], ["N", 0.5, 0.3333, 0.2328], ["N", 0.6667, 0.6667, 0.2328], ["N", 0.8333, 1.0, 0.2328], ["N", 0.6667, 0.1667, 0.2328], ["N", 0.8333, 0.5, 0.2328], ["N", 0.0, 0.8333, 0.2328], ["N", 1.0, 0.3333, 0.2328], ["H", 0.3333, 1.0, 0.2544], ["H", 0.1667, 0.1667, 0.2544], ["H", 0.3333, 0.5, 0.2544], ["H", 0.5, 0.8333, 0.2544], ["H", 0.6667, 0.6667, 0.2544], ["H", 0.6667, 0.1667, 0.2544], ["H", 0.8333, 0.5, 0.2544], ["H", 0.0, 0.8333, 0.2544], ["H", 1.0, 0.3333, 0.2544], ["O", 0.4989, 0.333, 0.9075], ["O", 0.747, 0.5219, 0.8641], ["O", 0.5148, 0.6428, 0.6874], ["O", 0.7928, 0.8479, 0.9153], ["O", 0.7361, 0.2018, 0.6846], ["O", 0.406, 0.3532, 0.6999], ["O", 0.1505, 0.3553, 0.9626], ["O", 0.3983, 0.1784, 0.6305], ["Nb", 0.1046, 0.0327, 0.7964], ["Nb", 0.5317, 0.9581, 0.7575], ["O", 0.2542, 0.5573, 0.8155], ["La", 0.1721, 0.8721, 0.726], ["O", 0.3343, 0.4035, 0.8483], ["O", 0.5044, 0.8486, 0.8462], ["O", 0.2993, 0.0685, 0.6991], ["La", 0.4229, 0.5012, 0.7954], ["La", 0.5507, 0.1642, 0.9303], ["O", 0.1348, 0.3897, 0.7583], ["La", 0.9454, 0.9712, 0.8766], ["O", 0.2886, 0.2362, 0.7838], ["O", 0.5056, 0.5242, 0.9587], ["La", 0.0921, 0.3004, 0.83], ["O", 0.738, 0.6828, 0.7193], ["O", 0.2377, 0.7662, 0.8565], ["Nb", 0.5581, 0.5132, 0.7194], ["La", 0.6956, 0.9096, 0.8203], ["O", 0.5371, 0.9508, 0.7135], ["La", 0.5334, 0.2106, 0.7115], ["O", 0.2565, 0.7366, 0.6936], ["La", 0.1434, 0.9283, 0.9325], ["La", 0.1931, 0.0325, 0.6558], ["O", 0.4358, 0.5348, 0.7444], ["La", 0.3273, 0.6027, 0.8676], ["O", 0.9374, 0.1661, 0.7216], ["O", 0.123, 0.6758, 0.7546], ["La", 0.3191, 0.3403, 0.9344], ["O", 0.6562, 0.8562, 0.9616], ["La", 0.0008, 0.6198, 0.8729], ["La", 0.0078, 0.3546, 0.9245], ["O", 0.6734, 0.3571, 0.9596], ["La", 0.4632, 0.1774, 0.7948], ["O", 0.072, 0.994, 0.7511], ["O", 0.2017, 0.786, 0.961], ["La", 0.4011, 0.7472, 0.9432], ["O", 0.2653, 0.52, 0.9146], ["Nb", 0.8282, 0.986, 0.9415], ["La", 0.7229, 0.5472, 0.927], ["La", 0.6864, 0.3931, 0.6444], ["O", 0.7116, 0.9583, 0.7513], ["O", 0.8685, 0.6822, 0.9598], ["La", 0.7933, 0.7655, 0.6668], ["O", 0.7706, 0.1434, 0.6278], ["O", 0.4175, 0.0433, 0.7514], ["O", 0.0319, 0.8179, 0.6827], ["O", 0.8981, 0.1171, 0.9106], ["O", 0.6072, 0.0883, 0.8856], ["O", 0.4402, 0.0849, 0.8425], ["La", 0.0939, 0.6612, 0.6579], ["O", 0.1686, 0.1331, 0.9007], ["O", 0.987, 0.0017, 0.9607], ["O", 0.049, 0.4097, 0.8699], ["O", 0.979, 0.9944, 0.6347], ["Nb", 0.7523, 0.607, 0.8302], ["Nb", 0.4286, 0.945, 0.8698], ["O", 0.1312, 0.0972, 0.8355], ["La", 0.9501, 0.2201, 0.6564], ["O", 0.6685, 0.4556, 0.6855], ["O", 0.3204, 0.6542, 0.6356], ["O", 0.5986, 0.0475, 0.7926], ["Nb", 0.7499, 0.081, 0.7111], ["La", 0.8975, 0.264, 0.7705], ["O", 0.7602, 0.9586, 0.684], ["O", 0.4251, 0.807, 0.9], ["O", 0.7583, 0.7654, 0.848], ["La", 0.1843, 0.244, 0.7334], ["O", 0.3254, 0.1479, 0.9589], ["La", 0.7947, 0.2624, 0.8606], ["O", 0.3399, 0.0045, 0.8982], ["O", 0.579, 0.3912, 0.7437], ["O", 0.894, 0.3256, 0.8158], ["O", 0.1949, 0.8537, 0.6302], ["O", 0.6507, 0.6974, 0.7952], ["La", 0.3489, 0.2145, 0.8684], ["O", 0.5404, 0.4804, 0.6299], ["O", 0.6457, 0.8022, 0.6334], ["O", 0.0061, 0.7972, 0.8957], ["La", 0.2531, 0.5891, 0.73], ["O", 0.9875, 0.1289, 0.7898], ["O", 0.4063, 0.7772, 0.7677], ["La", 0.1824, 0.716, 0.8021], ["O", 0.1551, 0.3061, 0.631], ["O", 0.8457, 0.6375, 0.6324], ["La", 0.3504, 0.4522, 0.6596], ["O", 0.8292, 0.1592, 0.9597], ["O", 0.9336, 0.6362, 0.8233], ["La", 0.8192, 0.8291, 0.7576], ["O", 0.4908, 0.9808, 0.9602], ["O", 0.2338, 0.9637, 0.7966], ["O", 0.8604, 0.4311, 0.907], ["O", 0.8566, 0.0921, 0.8489], ["O", 0.5963, 0.4399, 0.8139], ["O", 0.9397, 0.865, 0.8001], ["La", 0.5007, 0.8244, 0.6676], ["O", 0.1713, 0.3904, 0.6937], ["O", 0.9534, 0.445, 0.6332], ["O", 0.6985, 0.1834, 0.7409]]}, "structure_after_r2scan": {"lattice_angstrom": [[9.567, 5.524, 0.0], [-9.567, 5.524, 0.0], [0.0, 0.0, 47.367]], "sites_fractional": [["Ga", 0.9966, 0.4886, 0.5946], ["Ga", 0.1679, 0.8316, 0.5926], ["Ga", 0.9989, 0.9959, 0.5959], ["Ga", 0.1671, 0.3245, 0.594], ["Ga", 0.3316, 0.6641, 0.5963], ["Ga", 0.3482, 0.1684, 0.5937], ["Ga", 0.5057, 0.5011, 0.5924], ["Ga", 0.6697, 0.831, 0.5958], ["Ga", 0.4983, 0.9976, 0.5861], ["Ga", 0.6661, 0.3294, 0.5799], ["Ga", 0.8342, 0.6644, 0.5945], ["Ga", 0.8267, 0.1603, 0.5936], ["N", 0.1639, 0.6601, 0.5804], ["N", 0.3331, 0.9974, 0.5775], ["N", 0.1726, 0.1598, 0.5806], ["N", 0.334, 0.4985, 0.5806], ["N", 0.5002, 0.8301, 0.5804], ["N", 0.5009, 0.334, 0.5763], ["N", 0.6709, 0.6678, 0.5791], ["N", 0.8339, 0.9973, 0.5801], ["N", 0.6645, 0.1614, 0.5759], ["N", 0.8356, 0.4977, 0.5786], ["N", 0.9996, 0.8301, 0.5799], ["N", 0.9993, 0.3256, 0.5795], ["Ga", 0.1668, 0.6657, 0.5389], ["Ga", 0.3316, 0.9998, 0.5368], ["Ga", 0.1664, 0.165, 0.539], ["Ga", 0.3326, 0.4997, 0.5389], ["Ga", 0.5, 0.8301, 0.538], ["Ga", 0.4963, 0.3335, 0.5358], ["Ga", 0.6679, 0.6675, 0.5384], ["Ga", 0.8338, 0.999, 0.5389], ["Ga", 0.6677, 0.1639, 0.5349], ["Ga", 0.8383, 0.5047, 0.5368], ["Ga", 0.9997, 0.8338, 0.5387], ["Ga", 0.0005, 0.3325, 0.5385], ["N", 0.0, 0.5, 0.524], ["N", 0.1667, 0.8333, 0.524], ["N", 0.0, 0.0, 0.524], ["N", 0.1667, 0.3333, 0.524], ["N", 0.3333, 0.6667, 0.524], ["N", 0.3333, 0.1667, 0.524], ["N", 0.5, 0.5, 0.524], ["N", 0.6667, 0.8333, 0.524], ["N", 0.5, 0.0, 0.524], ["N", 0.6667, 0.3333, 0.524], ["N", 0.8333, 0.6667, 0.524], ["N", 0.8333, 0.1667, 0.524], ["Ga", 0.0, 0.5, 0.4827], ["Ga", 0.1667, 0.8333, 0.4827], ["Ga", 0.0, 0.0, 0.4827], ["Ga", 0.1667, 0.3333, 0.4827], ["Ga", 0.3333, 0.6667, 0.4827], ["Ga", 0.3333, 0.1667, 0.4827], ["Ga", 0.5, 0.5, 0.4827], ["Ga", 0.6667, 0.8333, 0.4827], ["Ga", 0.5, 0.0, 0.4827], ["Ga", 0.6667, 0.3333, 0.4827], ["Ga", 0.8333, 0.6667, 0.4827], ["Ga", 0.8333, 0.1667, 0.4827], ["N", 0.1667, 0.6667, 0.4692], ["N", 0.3333, 1.0, 0.4692], ["N", 0.1667, 0.1667, 0.4692], ["N", 0.3333, 0.5, 0.4692], ["N", 0.5, 0.8333, 0.4692], ["N", 0.5, 0.3333, 0.4692], ["N", 0.6667, 0.6667, 0.4692], ["N", 0.8333, 1.0, 0.4692], ["N", 0.6667, 0.1667, 0.4692], ["N", 0.8333, 0.5, 0.4692], ["N", 0.0, 0.8333, 0.4692], ["N", 1.0, 0.3333, 0.4692], ["Ga", 0.1667, 0.6667, 0.4279], ["Ga", 0.3333, 1.0, 0.4279], ["Ga", 0.1667, 0.1667, 0.4279], ["Ga", 0.3333, 0.5, 0.4279], ["Ga", 0.5, 0.8333, 0.4279], ["Ga", 0.5, 0.3333, 0.4279], ["Ga", 0.6667, 0.6667, 0.4279], ["Ga", 0.8333, 1.0, 0.4279], ["Ga", 0.6667, 0.1667, 0.4279], ["Ga", 0.8333, 0.5, 0.4279], ["Ga", 0.0, 0.8333, 0.4279], ["Ga", 1.0, 0.3333, 0.4279], ["N", 0.0, 0.5, 0.4143], ["N", 0.1667, 0.8333, 0.4143], ["N", 0.0, 0.0, 0.4143], ["N", 0.1667, 0.3333, 0.4143], ["N", 0.3333, 0.6667, 0.4143], ["N", 0.3333, 0.1667, 0.4143], ["N", 0.5, 0.5, 0.4143], ["N", 0.6667, 0.8333, 0.4143], ["N", 0.5, 0.0, 0.4143], ["N", 0.6667, 0.3333, 0.4143], ["N", 0.8333, 0.6667, 0.4143], ["N", 0.8333, 0.1667, 0.4143], ["Ga", 0.0, 0.5, 0.373], ["Ga", 0.1667, 0.8333, 0.373], ["Ga", 0.0, 0.0, 0.373], ["Ga", 0.1667, 0.3333, 0.373], ["Ga", 0.3333, 0.6667, 0.373], ["Ga", 0.3333, 0.1667, 0.373], ["Ga", 0.5, 0.5, 0.373], ["Ga", 0.6667, 0.8333, 0.373], ["Ga", 0.5, 0.0, 0.373], ["Ga", 0.6667, 0.3333, 0.373], ["Ga", 0.8333, 0.6667, 0.373], ["Ga", 0.8333, 0.1667, 0.373], ["N", 0.1667, 0.6667, 0.3595], ["N", 0.3333, 1.0, 0.3595], ["N", 0.1667, 0.1667, 0.3595], ["N", 0.3333, 0.5, 0.3595], ["N", 0.5, 0.8333, 0.3595], ["N", 0.5, 0.3333, 0.3595], ["N", 0.6667, 0.6667, 0.3595], ["N", 0.8333, 1.0, 0.3595], ["N", 0.6667, 0.1667, 0.3595], ["N", 0.8333, 0.5, 0.3595], ["N", 0.0, 0.8333, 0.3595], ["N", 1.0, 0.3333, 0.3595], ["H", 0.3333, 1.0, 0.338], ["H", 0.1667, 0.1667, 0.338], ["H", 0.3333, 0.5, 0.338], ["H", 0.5, 0.8333, 0.338], ["H", 0.6667, 0.6667, 0.338], ["H", 0.6667, 0.1667, 0.338], ["H", 0.8333, 0.5, 0.338], ["H", 0.0, 0.8333, 0.338], ["H", 1.0, 0.3333, 0.338], ["Ga", 0.995, 0.4968, 0.0075], ["Ga", 0.1722, 0.8285, 0.9974], ["Ga", 0.0009, 0.0005, 0.0004], ["Ga", 0.1595, 0.3327, 0.9993], ["Ga", 0.331, 0.6619, 0.0101], ["Ga", 0.3321, 0.1651, 0.9977], ["Ga", 0.5042, 0.5047, 0.9972], ["Ga", 0.6668, 0.834, 1.0], ["Ga", 0.4976, 0.0022, 0.9977], ["Ga", 0.6643, 0.3375, 0.9981], ["Ga", 0.8386, 0.671, 0.9971], ["Ga", 0.8264, 0.1647, 0.9983], ["N", 0.1634, 0.6626, 0.0154], ["N", 0.3317, 0.9986, 0.0129], ["N", 0.1663, 0.169, 0.0128], ["N", 0.3325, 0.4957, 0.0141], ["N", 0.4977, 0.8335, 0.0136], ["N", 0.497, 0.3351, 0.0125], ["N", 0.6703, 0.6692, 0.0127], ["N", 0.8332, 0.0013, 0.0135], ["N", 0.6632, 0.1682, 0.0126], ["N", 0.8314, 0.5022, 0.0138], ["N", 0.007, 0.8351, 0.0124], ["N", 0.9928, 0.3291, 0.0144], ["Ga", 0.1653, 0.6681, 0.0569], ["Ga", 0.3333, 0.0005, 0.0537], ["Ga", 0.1673, 0.1664, 0.054], ["Ga", 0.3339, 0.4961, 0.0555], ["Ga", 0.503, 0.837, 0.0554], ["Ga", 0.4991, 0.333, 0.0535], ["Ga", 0.6673, 0.6666, 0.0538], ["Ga", 0.8339, 0.0007, 0.0544], ["Ga", 0.6662, 0.1674, 0.0537], ["Ga", 0.8301, 0.5002, 0.0551], ["Ga", 0.0009, 0.8335, 0.0537], ["Ga", 0.9988, 0.3304, 0.0555], ["N", 0.0, 0.5, 0.0683], ["N", 0.1667, 0.8333, 0.0683], ["N", 0.0, 0.0, 0.0683], ["N", 0.1667, 0.3333, 0.0683], ["N", 0.3333, 0.6667, 0.0683], ["N", 0.3333, 0.1667, 0.0683], ["N", 0.5, 0.5, 0.0683], ["N", 0.6667, 0.8333, 0.0683], ["N", 0.5, 0.0, 0.0683], ["N", 0.6667, 0.3333, 0.0683], ["N", 0.8333, 0.6667, 0.0683], ["N", 0.8333, 0.1667, 0.0683], ["Ga", 0.0, 0.5, 0.1097], ["Ga", 0.1667, 0.8333, 0.1097], ["Ga", 0.0, 0.0, 0.1097], ["Ga", 0.1667, 0.3333, 0.1097], ["Ga", 0.3333, 0.6667, 0.1097], ["Ga", 0.3333, 0.1667, 0.1097], ["Ga", 0.5, 0.5, 0.1097], ["Ga", 0.6667, 0.8333, 0.1097], ["Ga", 0.5, 0.0, 0.1097], ["Ga", 0.6667, 0.3333, 0.1097], ["Ga", 0.8333, 0.6667, 0.1097], ["Ga", 0.8333, 0.1667, 0.1097], ["N", 0.1667, 0.6667, 0.1232], ["N", 0.3333, 1.0, 0.1232], ["N", 0.1667, 0.1667, 0.1232], ["N", 0.3333, 0.5, 0.1232], ["N", 0.5, 0.8333, 0.1232], ["N", 0.5, 0.3333, 0.1232], ["N", 0.6667, 0.6667, 0.1232], ["N", 0.8333, 1.0, 0.1232], ["N", 0.6667, 0.1667, 0.1232], ["N", 0.8333, 0.5, 0.1232], ["N", 0.0, 0.8333, 0.1232], ["N", 1.0, 0.3333, 0.1232], ["Ga", 0.1667, 0.6667, 0.1645], ["Ga", 0.3333, 1.0, 0.1645], ["Ga", 0.1667, 0.1667, 0.1645], ["Ga", 0.3333, 0.5, 0.1645], ["Ga", 0.5, 0.8333, 0.1645], ["Ga", 0.5, 0.3333, 0.1645], ["Ga", 0.6667, 0.6667, 0.1645], ["Ga", 0.8333, 1.0, 0.1645], ["Ga", 0.6667, 0.1667, 0.1645], ["Ga", 0.8333, 0.5, 0.1645], ["Ga", 0.0, 0.8333, 0.1645], ["Ga", 1.0, 0.3333, 0.1645], ["N", 0.0, 0.5, 0.178], ["N", 0.1667, 0.8333, 0.178], ["N", 0.0, 0.0, 0.178], ["N", 0.1667, 0.3333, 0.178], ["N", 0.3333, 0.6667, 0.178], ["N", 0.3333, 0.1667, 0.178], ["N", 0.5, 0.5, 0.178], ["N", 0.6667, 0.8333, 0.178], ["N", 0.5, 0.0, 0.178], ["N", 0.6667, 0.3333, 0.178], ["N", 0.8333, 0.6667, 0.178], ["N", 0.8333, 0.1667, 0.178], ["Ga", 0.0, 0.5, 0.2193], ["Ga", 0.1667, 0.8333, 0.2193], ["Ga", 0.0, 0.0, 0.2193], ["Ga", 0.1667, 0.3333, 0.2193], ["Ga", 0.3333, 0.6667, 0.2193], ["Ga", 0.3333, 0.1667, 0.2193], ["Ga", 0.5, 0.5, 0.2193], ["Ga", 0.6667, 0.8333, 0.2193], ["Ga", 0.5, 0.0, 0.2193], ["Ga", 0.6667, 0.3333, 0.2193], ["Ga", 0.8333, 0.6667, 0.2193], ["Ga", 0.8333, 0.1667, 0.2193], ["N", 0.1667, 0.6667, 0.2328], ["N", 0.3333, 1.0, 0.2328], ["N", 0.1667, 0.1667, 0.2328], ["N", 0.3333, 0.5, 0.2328], ["N", 0.5, 0.8333, 0.2328], ["N", 0.5, 0.3333, 0.2328], ["N", 0.6667, 0.6667, 0.2328], ["N", 0.8333, 1.0, 0.2328], ["N", 0.6667, 0.1667, 0.2328], ["N", 0.8333, 0.5, 0.2328], ["N", 0.0, 0.8333, 0.2328], ["N", 1.0, 0.3333, 0.2328], ["H", 0.3333, 1.0, 0.2544], ["H", 0.1667, 0.1667, 0.2544], ["H", 0.3333, 0.5, 0.2544], ["H", 0.5, 0.8333, 0.2544], ["H", 0.6667, 0.6667, 0.2544], ["H", 0.6667, 0.1667, 0.2544], ["H", 0.8333, 0.5, 0.2544], ["H", 0.0, 0.8333, 0.2544], ["H", 1.0, 0.3333, 0.2544], ["O", 0.5019, 0.3475, 0.9073], ["O", 0.7477, 0.511, 0.8616], ["O", 0.515, 0.6697, 0.6891], ["O", 0.7899, 0.8558, 0.9151], ["O", 0.7503, 0.2239, 0.6886], ["O", 0.3738, 0.3935, 0.7052], ["O", 0.1431, 0.3594, 0.9624], ["O", 0.4182, 0.1738, 0.6294], ["Nb", 0.1024, 0.0572, 0.7975], ["Nb", 0.5545, 0.9775, 0.76], ["O", 0.2394, 0.5631, 0.8158], ["La", 0.1783, 0.884, 0.7268], ["O", 0.3236, 0.4169, 0.8511], ["O", 0.4962, 0.8511, 0.8457], ["O", 0.2986, 0.0997, 0.7023], ["La", 0.401, 0.5025, 0.7941], ["La", 0.5662, 0.1791, 0.9289], ["O", 0.1874, 0.43, 0.7558], ["La", 0.9449, 0.9781, 0.8767], ["O", 0.2934, 0.2451, 0.782], ["O", 0.4965, 0.5305, 0.9595], ["La", 0.0726, 0.3084, 0.8351], ["O", 0.7505, 0.6834, 0.7166], ["O", 0.2404, 0.8002, 0.8533], ["Nb", 0.5614, 0.5259, 0.7194], ["La", 0.7011, 0.922, 0.8217], ["O", 0.5582, 0.9772, 0.7151], ["La", 0.5434, 0.214, 0.7141], ["O", 0.2906, 0.7806, 0.6934], ["La", 0.1581, 0.9392, 0.9302], ["La", 0.2066, 0.0401, 0.6565], ["O", 0.4967, 0.5998, 0.7477], ["La", 0.32, 0.6143, 0.8678], ["O", 0.9609, 0.2043, 0.7241], ["O", 0.1442, 0.6876, 0.7535], ["La", 0.317, 0.3467, 0.934], ["O", 0.6593, 0.8619, 0.9619], ["La", 0.0012, 0.6422, 0.8647], ["La", 0.0012, 0.3636, 0.9223], ["O", 0.6705, 0.3627, 0.9604], ["La", 0.4698, 0.1952, 0.7947], ["O", 0.0582, 0.9881, 0.7531], ["O", 0.2017, 0.789, 0.9612], ["La", 0.4043, 0.7505, 0.9424], ["O", 0.2725, 0.5311, 0.9156], ["Nb", 0.8336, 0.9937, 0.9416], ["La", 0.7285, 0.5514, 0.9242], ["La", 0.6692, 0.3919, 0.6446], ["O", 0.7263, 0.9638, 0.7525], ["O", 0.8622, 0.6743, 0.9597], ["La", 0.8188, 0.792, 0.6663], ["O", 0.772, 0.1599, 0.6294], ["O", 0.425, 0.0463, 0.7533], ["O", 0.0494, 0.8308, 0.6831], ["O", 0.9154, 0.1277, 0.9117], ["O", 0.6135, 0.0856, 0.8858], ["O", 0.4752, 0.1213, 0.8437], ["La", 0.1204, 0.6667, 0.6606], ["O", 0.1713, 0.1358, 0.9004], ["O", 0.9873, 0.9991, 0.9609], ["O", 0.0512, 0.4529, 0.8726], ["O", 0.9908, 0.9823, 0.6346], ["Nb", 0.7268, 0.6089, 0.8293], ["Nb", 0.4328, 0.958, 0.8692], ["O", 0.1327, 0.1167, 0.8366], ["La", 0.9631, 0.2664, 0.6594], ["O", 0.6219, 0.4313, 0.686], ["O", 0.3325, 0.6708, 0.6352], ["O", 0.6017, 0.0564, 0.7958], ["Nb", 0.7713, 0.1019, 0.7144], ["La", 0.9484, 0.3361, 0.7695], ["O", 0.7842, 0.9848, 0.6864], ["O", 0.4103, 0.8164, 0.8997], ["O", 0.7493, 0.762, 0.8518], ["La", 0.1875, 0.2366, 0.7361], ["O", 0.321, 0.1535, 0.9592], ["La", 0.7554, 0.2789, 0.8583], ["O", 0.3494, 0.0251, 0.8971], ["O", 0.5699, 0.3956, 0.7441], ["O", 0.8935, 0.3462, 0.8159], ["O", 0.2004, 0.8565, 0.6304], ["O", 0.6461, 0.6901, 0.7999], ["La", 0.3536, 0.2326, 0.8672], ["O", 0.5235, 0.4745, 0.6294], ["O", 0.6596, 0.8162, 0.6339], ["O", 0.0004, 0.7901, 0.8962], ["La", 0.2976, 0.6204, 0.727], ["O", 0.0315, 0.195, 0.7891], ["O", 0.4283, 0.7942, 0.7703], ["La", 0.2282, 0.7548, 0.7996], ["O", 0.1608, 0.3041, 0.6324], ["O", 0.8293, 0.6335, 0.6328], ["La", 0.3526, 0.4787, 0.6597], ["O", 0.825, 0.1609, 0.9597], ["O", 0.9048, 0.6574, 0.8173], ["La", 0.8059, 0.8103, 0.7592], ["O", 0.492, 0.9897, 0.9595], ["O", 0.2262, 0.9821, 0.799], ["O", 0.8128, 0.3874, 0.9074], ["O", 0.8544, 0.1047, 0.8504], ["O", 0.565, 0.4267, 0.8162], ["O", 0.9176, 0.9176, 0.8031], ["La", 0.5264, 0.8585, 0.6682], ["O", 0.1543, 0.4503, 0.6858], ["O", 0.9708, 0.4619, 0.633], ["O", 0.719, 0.1995, 0.7458]]}, "definitions": "The barrier for holes is the channel's valence edge less the insulator's, and that for electrons is the insulator's conduction edge less the channel's. By our own rule, the glass's valence edge passes over one filled level for every 20 anions, which in oxides usually puts it 0.2 to 0.7 eV under the highest, and with nitrogen can put it further. Its conduction edge passes over up to as many empty levels that are spread over fewer than ten atoms.", "run_times": ["r²SCAN and HSE06 on the channel's crystal (4 atoms): 11 s on 16 vCPUs (Intel Xeon).", "melt, quench and vibrations of the glass with PET-MAD, 6 runs (92 atoms): 1,123 to 1,785 s each on 4 vCPUs (AMD EPYC, Intel Xeon).", "r²SCAN relaxation of the glass in the DFT code, 6 runs (92 atoms): 192 to 1,268 s each on 16 vCPUs (AMD EPYC, Intel Xeon).", "levels of the glass in the DFT code, once with HSE06 and twice with dielectric-dependent PBE0, 6 runs (92 atoms): 231 to 415 s each on 16 vCPUs (AMD EPYC, Intel Xeon).", "melt and quench of the insulator on the channel with PET-MAD, 10 runs (274 atoms): 575 to 4,287 s each on 16 vCPUs (AMD EPYC, Intel Xeon).", "r²SCAN relaxation of the stack in the DFT code, 10 runs (364 atoms): 432 to 1,181 s each on 16 vCPUs (AMD EPYC, Intel Xeon)."]}